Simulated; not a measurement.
{"formula": "Pd4Pt2Cu3", "space_group": "C2/m", "property": "optical response and colour of a metal", "method": {"name": "r²SCAN", "program": "dft", "known_error": "In our tests on 21 metals, its reflectance near 633 nm missed the measured one by 4 percentage points in the median, but by 19 to 28 in copper, TiN and AuAl₂, and in an earlier test by 38 in VN."}, "notes": ["The spectrum is that of independent particles, without local fields or spin–orbit coupling. The free electrons' damping isn't calculated, but taken as 0.1 eV. The transitions between bands are smeared by 0.1 eV, and their lifetimes, which would smooth peaks and dips, are left out.", "A reflectance is a flat surface's at normal incidence, and the colour is that of its mirror reflection in daylight. They and ε are means over polarisations. The film is free-standing and has that mean ε, and the sunlight is AM1.5G. The sphere is far smaller than the wavelength, and a value for a range is a mean over photon energy.", "r²SCAN puts the filled d bands of Cu too high, so any transitions from them begin too low, in a true metal by some tenths of an eV.", "The lowest plasmon is taken as the first energy at which ε₁ rises through zero with an ε₂ under 2, or under 5 if that zero is sharp."], "structure": {"cell": {"a": 13.531, "b": 2.733, "c": 8.973, "beta": 130.86}, "sites": [["Pd", "4i", 0.0302, 0, 0.6934], ["Pd", "4i", 0.3439, 0, 0.6741], ["Pt", "4i", 0.3129, 0, 0.9494], ["Cu", "2a", 0, 0, 0], ["Cu", "4i", 0.3431, 0, 0.3806]], "relaxed_in": "r²SCAN", "starting_structure": "a calculated one from the Alexandria database"}, "values": {"unscreened_plasma_energy_of_free_electrons_eV": 4.87, "least_unscreened_plasma_energy_over_polarisations_eV": 3.9, "polarisation_of_plasmon_and_onset": "in the direction in which the crystal conducts best", "lowest_plasmon_eV": null, "interband_onset_eV": null, "reflectance_percent": {"450 nm": 59, "550 nm": 64, "633 nm": 67, "650 nm": 67}, "permittivity_at_633_nm": {"ε1": -11, "ε2": 20}, "interband_ε2": {"0.5 eV": 98, "0.75 eV": 61, "1 eV": 42, "1.25 eV": 35, "1.5 eV": 28, "2 eV": 19, "3 eV": 11, "5 eV": 5.4}, "plasmonic_quality_−ε1/ε2_at_633_nm": 0.56, "colour_CIELAB": {"L*": 84, "a*": 0, "b*": 5, "C*": 5}, "sunlight_absorbed_by_an_opaque_piece_percent": 31, "daylight_through_a_10_nm_film_percent": 23, "width_of_hyperbolic_range_eV": 0.0, "absorption_of_a_small_sphere_in_water_um2_per_um3": {"400 to 700 nm": 17, "700 to 1350 nm": 3.7}, "mean_interband_ε2_from_800_to_2500_nm": 49}, "ground_state": {"method": "r²SCAN", "program": "dft", "energy_above_hull_meV_per_atom": 41, "magnetic_order": "none"}, "notes_on_the_results": {"notes": ["The free electrons' plasma energy is 4.87 eV (6.1 along b, 4.4 at 62° from a and 3.9 at 21° from c). The plasmon is given for light polarised in the direction in which the crystal conducts best. That polarisation's ε₁ first rises through zero at 7.40 eV, but with an ε₂ of 2.9 that is too damped to count as a plasmon. With such a loss a zero counts only if its width is under a fifth of its energy, and this one's width is 6.72 eV. That polarisation has no plasmon up to 24 eV.", "For light polarised in the direction in which the crystal conducts best, the ε₂ of the transitions between bands is already over 1 at 0.3 eV, the lowest energy that is looked at, so no onset is given.", "At 633 nm, depending on the polarisation, the reflectance runs from 65 to 68%, a contrast of 3 points.", "The absorption of a small sphere of it in water has no strong, clear peak between 0.5 and 5 eV, but rises to 87 μm² per μm³ by 5 eV. The sphere's plasmon needs ε₁ near −3.5 and a small ε₂.", "From 7.25 eV to 7.43 eV, ε₁ is negative for one polarisation and positive for another. But to count as hyperbolic it has to be larger in size than ε₂ in both, and no such range is 0.05 eV wide. Within that stretch it comes nearest at 7.36 eV, where ε is −0.11 + 2.8i at 14° from a and 0.12 + 2.9i at 55° from c."]}, "run_times": {"this_property": ["r²SCAN single point with independent-particle optics (9 atoms, 540 k-points, 156 bands, k·p interpolation between the k-points): 5.7 min on 4 vCPUs (Intel Xeon)."]}}